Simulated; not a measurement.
{"series": "The ions of WClₙ(OH), in the gas", "what_changes": "the number of Cl ligands, n", "about": "These values are gathered from the members' own records, and the series may have further members that aren't given here. A pair of members is compared in the methods that have both. The methods disagree on it if two put it in opposite orders, each by more than any stated margin, and it's otherwise too close to tell if one is within that margin. Signs are counted likewise. A percentage is null where the mean size is within the margin. Agreement between methods doesn't show that they're right.", "quantities": [{"quantity": "the vertical ionisation energy, in eV", "methods_and_checks": ["Single points in PySCF, in a triple-zeta basis with diffuse functions (quadruple zeta for CCSD(T)), on ωB97X-D3(BJ) structures, with a shared spin–orbit shift and, unless the value is vertical, zero-point energy. A member may never have been made. The check that follows covers only the members that are marked as within it. On 24 measured vertical ionisation energies of transition metals' compounds (d⁰ and d¹⁰ halides and oxides, metallocenes and two carbonyls), ωB97M-V is off by a mean of 0.22 eV (2.3%), which passes the limit of 5% that was set beforehand, as do its trends."], "members": [{"member": "W(OH)", "note": "The methods disagree on the spin of W(OH): the sextet is lower in PBE0-D3(BJ) and r²SCAN-D4, by up to 0.45 eV. The relaxed W(OH) is taken as the quartet in every method.", "ωB97M-V": 7.56, "PBE0-D3(BJ)": 7.21, "r²SCAN-D4": 7.08, "B2GP-PLYP-D3(BJ)": 7.4, "CCSD(T)": 7.47}, {"member": "WCl(OH)", "note": "The methods disagree on the spin of WCl(OH): the quintet is lower in PBE0-D3(BJ) and r²SCAN-D4, by up to 0.24 eV. The relaxed WCl(OH) is taken as the triplet in every method. The methods disagree on the spin of WCl(OH): the singlet is lower in r²SCAN-D4, by up to 0.13 eV. The relaxed WCl(OH) is taken as the triplet in every method.", "ωB97M-V": 7.79, "PBE0-D3(BJ)": 7.36, "r²SCAN-D4": 7.12, "B2GP-PLYP-D3(BJ)": 7.56, "CCSD(T)": 7.53}, {"member": "WCl2(OH)", "ωB97M-V": 8.31, "PBE0-D3(BJ)": 8.25, "r²SCAN-D4": 8.06, "B2GP-PLYP-D3(BJ)": 8.13, "CCSD(T)": 8.22}, {"member": "WCl3(OH)", "ωB97M-V": 8.21, "PBE0-D3(BJ)": 8.05, "r²SCAN-D4": 7.86, "B2GP-PLYP-D3(BJ)": 7.9, "CCSD(T)": 8.02}, {"member": "WCl4(OH)", "ωB97M-V": 8.9, "PBE0-D3(BJ)": 8.61, "r²SCAN-D4": 8.32, "B2GP-PLYP-D3(BJ)": 8.42, "CCSD(T)": 8.61}, {"member": "WCl5(OH)", "note": "In r²SCAN-D4, WCl5(OH)⁺ at the neutral's structure slid away from the electronic state that it started in.", "ωB97M-V": 11.04, "PBE0-D3(BJ)": 10.73, "r²SCAN-D4": 10.31, "B2GP-PLYP-D3(BJ)": 10.91, "CCSD(T)": 10.96}], "agreement": {"margin": 0.05, "all methods": {"on_each_member's_sign": {"agree": 6, "disagree": 0}, "on_each_pair's_order": {"agree": 14, "disagree": 0, "too_close_to_tell": 1}}, "PBE0-D3(BJ) against ωB97M-V": {"on_each_member's_sign": {"agree": 6, "disagree": 0}, "on_each_pair's_order": {"agree": 15, "disagree": 0}, "mean_difference": -0.267, "mean_absolute_difference_as_percent_of_the_mean_size": 3.1, "mean_absolute_difference_in_changes_between_members_as_percent_of_their_mean_size": 11.7}, "r²SCAN-D4 against ωB97M-V": {"on_each_member's_sign": {"agree": 6, "disagree": 0}, "on_each_pair's_order": {"agree": 14, "disagree": 0, "too_close_to_tell": 1}, "mean_difference": -0.51, "mean_absolute_difference_as_percent_of_the_mean_size": 5.9, "mean_absolute_difference_in_changes_between_members_as_percent_of_their_mean_size": 16.6}, "B2GP-PLYP-D3(BJ) against ωB97M-V": {"on_each_member's_sign": {"agree": 6, "disagree": 0}, "on_each_pair's_order": {"agree": 15, "disagree": 0}, "mean_difference": -0.248, "mean_absolute_difference_as_percent_of_the_mean_size": 2.9, "mean_absolute_difference_in_changes_between_members_as_percent_of_their_mean_size": 10.8}, "CCSD(T) against ωB97M-V": {"on_each_member's_sign": {"agree": 6, "disagree": 0}, "on_each_pair's_order": {"agree": 15, "disagree": 0}, "mean_difference": -0.167, "mean_absolute_difference_as_percent_of_the_mean_size": 1.9, "mean_absolute_difference_in_changes_between_members_as_percent_of_their_mean_size": 8.0}}}, {"quantity": "the adiabatic ionisation energy, in eV", "methods_and_checks": ["Single points in PySCF, in a triple-zeta basis with diffuse functions (quadruple zeta for CCSD(T)), on ωB97X-D3(BJ) structures, with a shared spin–orbit shift and, unless the value is vertical, zero-point energy. A member may never have been made. Each ion has the lowest form that any start reached. Other isomers weren't searched for, and may lie lower. The check that follows covers only the members that are marked as within it. On 23 measured adiabatic ionisation energies of transition metals' compounds (small oxides, carbonyls, Cp compounds and three monofluorides), ωB97M-V is off by a mean of 0.22 eV (2.9%), which passes the limit of 5% that was set beforehand, as do its trends."], "members": [{"member": "W(OH)", "note": "The methods disagree on the spin of W(OH): the sextet is lower in PBE0-D3(BJ) and r²SCAN-D4, by up to 0.45 eV. The relaxed W(OH) is taken as the quartet in every method.", "ωB97M-V": 7.5, "PBE0-D3(BJ)": 7.15, "r²SCAN-D4": 7.03, "B2GP-PLYP-D3(BJ)": 7.35, "CCSD(T)": 7.43}, {"member": "WCl(OH)", "note": "The methods disagree on the spin of WCl(OH): the quintet is lower in PBE0-D3(BJ) and r²SCAN-D4, by up to 0.24 eV. The relaxed WCl(OH) is taken as the triplet in every method. The methods disagree on the spin of WCl(OH): the singlet is lower in r²SCAN-D4, by up to 0.13 eV. The relaxed WCl(OH) is taken as the triplet in every method.", "ωB97M-V": 7.72, "PBE0-D3(BJ)": 7.3, "r²SCAN-D4": 7.06, "B2GP-PLYP-D3(BJ)": 7.52, "CCSD(T)": 7.5}, {"member": "WCl2(OH)", "note": "The singlet of WCl2(OH)⁺ lies too close to its triplet to be sure of its spin.", "ωB97M-V": 7.7, "PBE0-D3(BJ)": 7.67, "r²SCAN-D4": 7.54, "B2GP-PLYP-D3(BJ)": 7.58, "CCSD(T)": 7.69}, {"member": "WCl3(OH)", "ωB97M-V": 7.78, "PBE0-D3(BJ)": 7.62, "r²SCAN-D4": 7.46, "B2GP-PLYP-D3(BJ)": 7.53, "CCSD(T)": 7.68}, {"member": "WCl4(OH)", "ωB97M-V": 8.55, "PBE0-D3(BJ)": 8.31, "r²SCAN-D4": 8.11, "B2GP-PLYP-D3(BJ)": 8.16, "CCSD(T)": 8.36}, {"member": "WCl5(OH)", "ωB97M-V": 9.9, "PBE0-D3(BJ)": 9.79, "r²SCAN-D4": 9.8, "B2GP-PLYP-D3(BJ)": 9.86, "CCSD(T)": 9.94}], "agreement": {"margin": 0.05, "all methods": {"on_each_member's_sign": {"agree": 6, "disagree": 0}, "on_each_pair's_order": {"agree": 11, "disagree": 1, "too_close_to_tell": 3}}, "PBE0-D3(BJ) against ωB97M-V": {"on_each_member's_sign": {"agree": 6, "disagree": 0}, "on_each_pair's_order": {"agree": 13, "disagree": 0, "too_close_to_tell": 2}, "mean_difference": -0.218, "mean_absolute_difference_as_percent_of_the_mean_size": 2.7, "mean_absolute_difference_in_changes_between_members_as_percent_of_their_mean_size": 18.8}, "r²SCAN-D4 against ωB97M-V": {"on_each_member's_sign": {"agree": 6, "disagree": 0}, "on_each_pair's_order": {"agree": 12, "disagree": 1, "too_close_to_tell": 2}, "mean_difference": -0.358, "mean_absolute_difference_as_percent_of_the_mean_size": 4.4, "mean_absolute_difference_in_changes_between_members_as_percent_of_their_mean_size": 26.4}, "B2GP-PLYP-D3(BJ) against ωB97M-V": {"on_each_member's_sign": {"agree": 6, "disagree": 0}, "on_each_pair's_order": {"agree": 12, "disagree": 0, "too_close_to_tell": 3}, "mean_difference": -0.192, "mean_absolute_difference_as_percent_of_the_mean_size": 2.3, "mean_absolute_difference_in_changes_between_members_as_percent_of_their_mean_size": 15.0}, "CCSD(T) against ωB97M-V": {"on_each_member's_sign": {"agree": 6, "disagree": 0}, "on_each_pair's_order": {"agree": 13, "disagree": 0, "too_close_to_tell": 2}, "mean_difference": -0.0917, "mean_absolute_difference_as_percent_of_the_mean_size": 1.3, "mean_absolute_difference_in_changes_between_members_as_percent_of_their_mean_size": 12.8}}}, {"quantity": "the adiabatic electron affinity, in eV", "methods_and_checks": ["Single points in PySCF, in a triple-zeta basis with diffuse functions (quadruple zeta for CCSD(T)), on ωB97X-D3(BJ) structures, with a shared spin–orbit shift and, unless the value is vertical, zero-point energy. A member may never have been made. Each ion has the lowest form that any start reached. Other isomers weren't searched for, and may lie lower. The check that follows covers only the members that are marked as within it. On 36 measured adiabatic electron affinities of transition metals' compounds (mostly oxides and carbonyls, with only two halides), ωB97M-V is off by a mean of 0.20 eV (9.8%), which passes the limit of 12% that was set beforehand, as do its trends."], "members": [{"member": "W(OH)", "note": "The methods disagree on the spin of W(OH): the sextet is lower in PBE0-D3(BJ) and r²SCAN-D4, by up to 0.45 eV. The relaxed W(OH) is taken as the quartet in every method. In PBE0-D3(BJ) and r²SCAN-D4 the adiabatic affinity is above the vertical detachment energy, by up to 0.41 eV in electronic energy, which a method's own lowest structures and states couldn't give. These are single points on ωB97X-D3(BJ)'s, so at least one of the two values is poor there.", "ωB97M-V": 0.83, "PBE0-D3(BJ)": 0.93, "r²SCAN-D4": 1.01, "B2GP-PLYP-D3(BJ)": 0.79, "CCSD(T)": 0.91}, {"member": "WCl(OH)", "note": "The methods disagree on the spin of WCl(OH): the quintet is lower in PBE0-D3(BJ) and r²SCAN-D4, by up to 0.24 eV. The relaxed WCl(OH) is taken as the triplet in every method. The methods disagree on the spin of WCl(OH): the singlet is lower in r²SCAN-D4, by up to 0.13 eV. The relaxed WCl(OH) is taken as the triplet in every method.", "ωB97M-V": 1.13, "PBE0-D3(BJ)": 1.23, "r²SCAN-D4": 1.26, "B2GP-PLYP-D3(BJ)": 1.12, "CCSD(T)": 1.26}, {"member": "WCl2(OH)", "note": "The methods disagree on the spin of WCl2(OH)⁻: the quintet is lower in PBE0-D3(BJ) and r²SCAN-D4, by up to 0.08 eV. The relaxed WCl2(OH)⁻ is taken as the triplet in every method.", "ωB97M-V": 1.26, "PBE0-D3(BJ)": 1.11, "r²SCAN-D4": 1.14, "B2GP-PLYP-D3(BJ)": 1.3, "CCSD(T)": 1.36}, {"member": "WCl3(OH)", "ωB97M-V": 2.12, "PBE0-D3(BJ)": 2.0, "r²SCAN-D4": 1.91, "B2GP-PLYP-D3(BJ)": 1.98, "CCSD(T)": 2.14}, {"member": "WCl4(OH)", "ωB97M-V": 3.28, "PBE0-D3(BJ)": 3.04, "r²SCAN-D4": 2.88, "B2GP-PLYP-D3(BJ)": 3.03, "CCSD(T)": 3.21}, {"member": "WCl5(OH)", "ωB97M-V": 4.19, "PBE0-D3(BJ)": 3.82, "r²SCAN-D4": 3.59, "B2GP-PLYP-D3(BJ)": 3.75, "CCSD(T)": 4.0}], "agreement": {"margin": 0.05, "all methods": {"on_each_member's_sign": {"agree": 6, "disagree": 0}, "on_each_pair's_order": {"agree": 14, "disagree": 1}}, "PBE0-D3(BJ) against ωB97M-V": {"on_each_member's_sign": {"agree": 6, "disagree": 0}, "on_each_pair's_order": {"agree": 14, "disagree": 1}, "mean_difference": -0.113, "mean_absolute_difference_as_percent_of_the_mean_size": 8.4, "mean_absolute_difference_in_changes_between_members_as_percent_of_their_mean_size": 14.1}, "r²SCAN-D4 against ωB97M-V": {"on_each_member's_sign": {"agree": 6, "disagree": 0}, "on_each_pair's_order": {"agree": 14, "disagree": 1}, "mean_difference": -0.17, "mean_absolute_difference_as_percent_of_the_mean_size": 12.8, "mean_absolute_difference_in_changes_between_members_as_percent_of_their_mean_size": 23.1}, "B2GP-PLYP-D3(BJ) against ωB97M-V": {"on_each_member's_sign": {"agree": 6, "disagree": 0}, "on_each_pair's_order": {"agree": 15, "disagree": 0}, "mean_difference": -0.14, "mean_absolute_difference_as_percent_of_the_mean_size": 7.2, "mean_absolute_difference_in_changes_between_members_as_percent_of_their_mean_size": 13.4}, "CCSD(T) against ωB97M-V": {"on_each_member's_sign": {"agree": 6, "disagree": 0}, "on_each_pair's_order": {"agree": 15, "disagree": 0}, "mean_difference": 0.0117, "mean_absolute_difference_as_percent_of_the_mean_size": 4.6, "mean_absolute_difference_in_changes_between_members_as_percent_of_their_mean_size": 9.0}}}, {"quantity": "the peak of the total cross section for ionisation by electrons, in Å²", "methods_and_checks": ["The binary-encounter-Bethe (BEB) model, on PySCF's Hartree–Fock orbitals with its threshold moved to DFT's ionisation energy, or on G₀W₀'s levels from ωB97X-D3(BJ). Both have core potentials beyond Ne. On 1 measured peak cross section of a transition metal's compound, BEB on Hartree–Fock's levels is off by 0.30 Å² (2.0%), but that is too few to judge."], "members": [{"member": "W(OH)", "note": "The methods disagree on the spin of W(OH): the sextet is lower in PBE0-D3(BJ) and r²SCAN-D4, by up to 0.45 eV. The relaxed W(OH) is taken as the quartet in every method.", "BEB on Hartree–Fock's levels": 7.36, "BEB on G₀W₀'s levels": 9.19}, {"member": "WCl(OH)", "note": "The methods disagree on the spin of WCl(OH): the quintet is lower in PBE0-D3(BJ) and r²SCAN-D4, by up to 0.24 eV. The relaxed WCl(OH) is taken as the triplet in every method. The methods disagree on the spin of WCl(OH): the singlet is lower in r²SCAN-D4, by up to 0.13 eV. The relaxed WCl(OH) is taken as the triplet in every method.", "BEB on Hartree–Fock's levels": 9.88, "BEB on G₀W₀'s levels": 11.7}, {"member": "WCl2(OH)", "BEB on Hartree–Fock's levels": 12.3, "BEB on G₀W₀'s levels": 14.4}, {"member": "WCl3(OH)", "BEB on Hartree–Fock's levels": 14.7, "BEB on G₀W₀'s levels": 17.4}, {"member": "WCl4(OH)", "BEB on Hartree–Fock's levels": 17.2, "BEB on G₀W₀'s levels": 20.4}, {"member": "WCl5(OH)", "BEB on Hartree–Fock's levels": 20.2, "BEB on G₀W₀'s levels": 23.9}], "agreement": {"BEB on G₀W₀'s levels against BEB on Hartree–Fock's levels": {"on_each_member's_sign": {"agree": 6, "disagree": 0}, "on_each_pair's_order": {"agree": 15, "disagree": 0}, "mean_difference": 2.56, "mean_absolute_difference_as_percent_of_the_mean_size": 18.8, "mean_absolute_difference_in_changes_between_members_as_percent_of_their_mean_size": 15.9}}}, {"quantity": "the mean static electronic polarisability, in Å³", "methods_and_checks": ["ωB97M-V without its VV10 term, in PySCF, with all electrons in x2c-TZVPPall and diffuse functions. The polarisability is the electronic part alone, from the dipole in small static fields. The check that follows covers only the members that are marked as within it. On 16 measured polarisabilities (of hydrides, halides, three metallocenes and OsO4), ωB97M-V is off by a mean of 0.31 Å³ (3.6%), which passes the limit of 6% that was set beforehand, as do its trends."], "members": [{"member": "W(OH)", "note": "The methods disagree on the spin of W(OH): the sextet is lower in PBE0-D3(BJ) and r²SCAN-D4, by up to 0.45 eV. The relaxed W(OH) is taken as the quartet in every method.", "ωB97M-V": 11.0}, {"member": "WCl(OH)", "note": "The methods disagree on the spin of WCl(OH): the quintet is lower in PBE0-D3(BJ) and r²SCAN-D4, by up to 0.24 eV. The relaxed WCl(OH) is taken as the triplet in every method. The methods disagree on the spin of WCl(OH): the singlet is lower in r²SCAN-D4, by up to 0.13 eV. The relaxed WCl(OH) is taken as the triplet in every method.", "ωB97M-V": 10.2}, {"member": "WCl2(OH)", "ωB97M-V": 11.0}, {"member": "WCl3(OH)", "ωB97M-V": 13.4}, {"member": "WCl4(OH)", "ωB97M-V": 16.6}, {"member": "WCl5(OH)", "ωB97M-V": 19.6}]}]}